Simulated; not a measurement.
{"formula": "SrCaMgSbP", "space_group": "Cmc2_1", "property": "effective masses", "method": {"name": "r²SCAN+rVV10 without spin–orbit coupling or phonons, as the bare bands' conductivity masses, averaged over each edge's carriers at 300 K", "program": "The DFT code and BoltzTraP2 26.3.1", "known_error": "In our tests against HSE06 with spin–orbit coupling, r²SCAN's mean masses were 8% off for the electrons of 12 semiconductors and 13% off for the holes of nine, which were mostly too light."}, "notes": ["A carrier's mass is the harmonic mean over directions.", "The distance to the next band is the least at one k-point, among the states within 0.1 eV of the edge.", "Spin–orbit coupling on its heavy atoms can change the masses markedly.", "Coordinates of k are in the reciprocal axes of the conventional cell.", "The remaining notes are on the crystal's structure and ground state.", "Without spin–orbit coupling, a narrow gap in r²SCAN+rVV10 of a compound of Sb, Te, Hg or Tl can be too wide as well as too narrow."], "structure": {"cell": {"a": 4.39, "b": 16.244, "c": 7.991}, "sites": [["Sr", "4a", 0, 0.0474, 0], ["Ca", "4a", 0, 0.2137, 0.3742], ["Mg", "4a", 0, 0.3971, 0.158], ["Sb", "4a", 0, 0.4307, 0.8022], ["P", "4a", 0, 0.1782, 0.7346]], "relaxed_in": "r²SCAN+rVV10", "starting_structure": "a calculated one from the Open Quantum Materials Database"}, "values": {"electron_mass_mₑ": 0.39, "electron_masses_by_direction_mₑ": {"along a": 0.17, "along c": 1.0, "along b": 1.2}, "electron_density_of_states_mass_mₑ": 0.57, "effective_density_of_conduction_states_at_300_K_per_cm3": 1.1e+19, "conduction_bottom_at": "zone-boundary point k = (0, 1, 0)", "distance_to_the_next_conduction_band_eV": 0.59, "hole_mass_mₑ": 0.65, "hole_masses_by_direction_mₑ": {"along a": 0.25, "along c": 2.2, "along b": 4.6}, "hole_density_of_states_mass_mₑ": 1.2, "effective_density_of_valence_states_at_300_K_per_cm3": 3.4e+19, "valence_top_at": "Γ", "distance_to_the_next_valence_band_eV": 0.2}, "ground_state": {"method": "r²SCAN+rVV10", "program": "dft", "energy_above_hull_meV_per_atom": 61, "magnetic_order": "none"}, "run_times": {"this_property": ["r²SCAN+rVV10 single point with band energies (10 atoms, 40 k-points, bands at 45 k-points): 17 s on 4 vCPUs (AMD EPYC).", "r²SCAN+rVV10 single point with band energies, 5 runs (10 atoms, 40 k-points): from 18 s (bands at 162 k-points) to 24 s (bands at 320 k-points) on 16 vCPUs (Intel Xeon), summing to 1.7 min.", "BoltzTraP2, band interpolation and Boltzmann transport (10 atoms, 6 bands, 686 irreducible k-points): 18 s on 4 vCPUs (AMD EPYC).", "Together these used 30 vCPU-minutes."]}}